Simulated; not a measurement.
{"formula": "Co2RhIr2", "space_group": "Cmmm", "property": "Bader charges", "method": {"name": "r²SCAN, with Bader's analysis of the density", "program": "our DFT code", "known_error": "In our tests on over 100 crystals, our DFT code's and VASP's mean charges of an element differed by 0.01 e in the median, and by about 0.3 e at most, in perchlorates, where our DFT code's match a calculation with all the electrons."}, "notes": ["A Bader charge is not an oxidation state: in a salt it's usually smaller, and in an alloy it also counts how the atoms share the space.", "Our own script averages the atoms' charges, and gives any maximum of the density on a bond between two like atoms of a non-metal or metalloid to those atoms.", "Electrons between the atoms, as in an electride, count as an atom's unless the density has a maximum there.", "The values leave out spin–orbit coupling.", "The remaining notes are on the crystal's structure and ground state.", "r²SCAN puts the magnetic metals Cr, Fe and Co too low in energy beside many of their compounds, so one that has been made can seem unstable, most of all where that element is among its competing phases.", "r²SCAN can give a metal moments that are too large, or that the real one lacks, and can choose the wrong order."], "structure": {"cell": {"a": 3.965, "b": 12.304, "c": 2.649}, "sites": [["Co", "4i", 0, 0.2029, 0], ["Rh", "2a", 0, 0, 0], ["Ir", "4j", 0, 0.3882, 0.5]], "relaxed_in": "r²SCAN", "starting_structure": "a calculated one from the Alexandria database"}, "values": {"mean_charges_e": {"Co": 0.4, "Rh": 0.0, "Ir": -0.4}, "mean_basin_volumes_Å3": {"Co": 9.7, "Rh": 13.4, "Ir": 15.9}}, "ground_state": {"method": "r²SCAN", "program": "our DFT code", "energy_above_hull_meV_per_atom": 60, "magnetic_order": "antiferromagnetic"}, "run_times": {"this_property": ["Our DFT code, r²SCAN single point with Bader charges (10 atoms, 672 k-points, spin-polarised): 51 s on 16 vCPUs (Intel Xeon)."]}}